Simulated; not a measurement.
{"formula": "ZrIrP", "space_group": "P-62m", "property": "magnetic ground state among collinear orders", "method": {"name": "r²SCAN", "program": "dft", "known_error": "On metals with no moment on V to Ni or in an f shell in our tests, it told rightly whether a magnet has a net moment or is an antiferromagnet in 4 of 7, gave moments to 7 of 18 that have no magnetic order, and made weak magnets' moments several times too large. Its competing phases and elements may have used any of our builds. Put on one zero, their energies agreed within 0.13 meV per atom in nine of ten, but about one magnetic run in fifty ended in another state."}, "notes": ["The moments are spins alone, and a site's is that within a sphere whose radius is about 0.4 of its atom's shortest bond.", "The values with spin–orbit coupling rest on a further run, with no atom moved and the spins started along c. All the others leave it out."], "caution": "Some of these results are doubtful; see the notes after them.", "structure": {"cell": {"a": 6.406, "c": 3.917}, "sites": [["Zr", "3f", 0.4092, 0, 0], ["Ir", "3g", 0.7439, 0, 0.5], ["P", "1a", 0, 0, 0], ["P", "2d", "1/3", "2/3", 0.5]], "relaxed_in": "r²SCAN", "starting_structure": "a calculated one from the Alexandria database"}, "values": {"magnetic_order": "ferromagnetic", "kind_of_order_is_decided_in_this_method": false, "net_moment_μB_per_formula_unit": 0.13, "magnetisation_T": 0.032, "site_moments_μB": {"Ir": 0.07}, "spin_polarisation_at_fermi_level_percent": -30, "with_spin_orbit": {"net_spin_moment_μB_per_formula_unit": 0.0}, "without_it_on_the_same_k_points": {"net_spin_moment_μB_per_formula_unit": 0.06}}, "ground_state": {"method": "r²SCAN", "program": "dft", "energy_above_hull_meV_per_atom": 72}, "notes_on_the_results": {"notes": ["The polarisation is averaged over about 0.1 eV, and is negative since it favours the minority spin.", "The crystal lies 72 meV per atom above another structure of this formula, one built by analogy with a form of ZrRhP, in space group Pnma.", "The magnetic order is undecided, since the lowest states are too close to rank with confidence. The values are for one of them. DFT often gives a metal weak moments that the real one lacks, so this one's may not be real.", "This is the lowest state found from seven collinear starts. With the two compared states relaxed and with the full k-points, the best other state, which has no moments, lies 0.5 meV per Ir higher.", "Its states at the Fermi level have no value with spin–orbit coupling, since the ground state and the further runs with it and without it don't all have the same net moment, which may or may not be the coupling's doing.", "The moments vanish in a run with spin–orbit coupling, so the magnetic order that is given may exist only without it."]}}